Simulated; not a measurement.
{"formula": "Li2AuSn", "space_group": "F-43m", "property": "plasma frequency and Fermi velocity", "method": {"name": "r²SCAN", "program": "The DFT code and BoltzTraP2 26.3.1", "known_error": "In our tests on 28 metals, its plasma frequencies missed the measured ones by 13% in the median and were mostly too high, most of all in the magnets Fe and FeSn, at 1.7 and 2.6 times the measured."}, "notes": ["BoltzTraP2 interpolated the bands from 104 irreducible k-points. The sums over the Fermi surface are at 300 K, without spin–orbit coupling. The plasma frequency is Drude's, unscreened. All electrons are taken to have one mean free path λ, which isn't calculated. Correlations that make electrons heavier are left out."], "structure": {"cell": {"a": 6.478}, "sites": [["Li", "4a", 0, 0, 0], ["Li", "4c", 0.25, 0.25, 0.25], ["Au", "4b", 0.5, 0.5, 0.5], ["Sn", "4d", 0.75, 0.75, 0.75]], "relaxed_in": "r²SCAN", "starting_structure": "a measured one from the Crystallography Open Database"}, "values": {"plasma_frequency_eV": 6.9, "rms_fermi_velocity_1e5_m_per_s": 11.3, "resistivity_times_mean_free_path_1e-16_ohm_m2": 11.9}, "ground_state": {"method": "r²SCAN", "program": "dft", "energy_above_hull_meV_per_atom": 0, "magnetic_order": "none"}, "notes_on_the_results": {"notes": ["On their own k-mesh, these sums have 0.24 states per eV and atom at the Fermi level."]}, "run_times": {"this_property": ["r²SCAN single point with band energies, 3 runs (4 atoms, 9×9×9 k-mesh): from 7 s (bands at 47 k-points) to 12 s (bands at 320 k-points) on 4 vCPUs (AMD EPYC), summing to 26 s.", "BoltzTraP2, band interpolation and Boltzmann transport, 2 runs (4 atoms, 3 bands): 9 s (47 irreducible k-points) and 9 s (104 irreducible k-points) on 4 vCPUs (AMD EPYC).", "Together these used 2.9 vCPU-minutes."]}}